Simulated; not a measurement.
{"material": "amorphous Ca₀.₇Si₀.₃O₁.₃ on GaN", "family": "amorphous insulators on GaN and silicon carbide", "design": {"channel": "GaN", "host": "Ca", "guest": "Si", "share": 0.3, "nitrogen": 0}, "what": "one cell of amorphous Ca₀.₇Si₀.₃O₁.₃", "formula": "Ca35O65Si15", "method": "Quenched from the melt with the learned potential PET-MAD, which also gave the vibrations, and relaxed with its cell in r²SCAN (our DFT code). The gap with vibrations is from one snapshot, so its difference from the gap at rest is noisy. A gap is at Γ. It passes over one filled level for every 20 anions, and up to as many empty ones that are spread over fewer than ten atoms. Our DFT code is version 0.2.0, and VASP is version 6.6.1, in our patched build r10. PET-MAD gives forces in two ways, as the gradient of its energy and by a quicker direct prediction, which needn't agree with it. This cell was quenched with the gradient, and the glasses in the method's own check against measurements with the direct forces. The optical permittivity is from r²SCAN in VASP.", "check_against_measurements": {"summary": "Barriers for holes were compared with 18 photoemission values from three groups, mostly of simple oxides on GaN. A change of insulator within one group's values was 0.63 eV off, against 1.03 eV for predicting no change, but among the metal oxides alone it was hardly better than predicting no change. Barriers for electrons failed the same check (1.6 eV off, no better than no change), and oxynitrides, the interface's own dipole and the other properties are unchecked.", "properties": {"barrier for holes": {"bar": "missed, with an error in a change of 0.63 eV, where 0.5 was allowed and predicting no change gives 1.03", "least_change_taken_as_resolved": "0.65 eV"}}, "failed": {"barrier for electrons": "an error in a change of 1.63 eV, against a bar of 0.50 and 1.60 for predicting no change"}}, "known_limit": "Against 12 measured cases on GaN and SiC, ten of this method's conduction edges were within about 0.8 eV, as often high as low. MgO's was about 3 eV too low, and that of an oxide of Al and Ti 1.5 eV too high. So a change in the barrier for electrons between insulators was no better than predicting none.", "caveats": ["By our own rule, a cell is partly crystallised if its cations' strongest Bragg peak is over half a perfect crystal's. Glassy ones have 0.15 to 0.4 of it, and some lie between.", "The hybrid's gaps of these glasses can miss those of real films by about 2 eV either way. Silica's is 9.9 eV against a measured 8.9 (Afanas'ev and Stesmans, 2000), and MgO's barriers on GaN are 2.3 eV for holes and 0.1 for electrons, against a measured 1.2 and 2.8 (Supardan and colleagues, 2019)."], "quench_ps": 13.8, "partly_crystallised": false, "density_g_cm3": 2.852, "optical_permittivity_zz": 2.818, "gap_ev": {"r2scan": 4.155, "hse06": 5.167, "dielectric_dependent_pbe0": 6.853, "dielectric_dependent_pbe0_with_vibrations": 6.534}, "cations": {"Ca": {"anions_around": 5.629, "median_bond_angstrom": 2.376}, "Si": {"anions_around": 4.0, "median_bond_angstrom": 1.634}}, "largest_force_left_ev_angstrom": 0.062, "structure_from_learned_potential": {"lattice_angstrom": [[11.86, 0.0, 0.0], [0.0, 11.86, 0.0], [0.0, 0.0, 11.86]], "sites_fractional": [["Si", 0.3944, 0.2943, 0.5957], ["Ca", 0.0839, 0.8624, 0.26], ["Ca", 0.8537, 0.9916, 0.461], ["Ca", 0.0264, 0.6031, 0.3165], ["Ca", 0.986, 0.3735, 0.1101], ["O", 0.1879, 0.3473, 0.108], ["O", 0.9359, 0.7672, 0.3545], ["O", 0.4125, 0.6741, 0.351], ["Ca", 0.2645, 0.6457, 0.0026], ["Si", 0.0233, 0.6716, 0.0339], ["O", 0.2742, 0.5759, 0.8356], ["O", 0.1833, 0.7092, 0.341], ["Ca", 0.8175, 0.705, 0.4958], ["O", 0.8173, 0.9214, 0.8012], ["O", 0.4366, 0.7007, 0.0697], ["O", 0.7073, 0.8428, 0.4221], ["O", 0.9371, 0.1779, 0.0985], ["O", 0.9563, 0.0928, 0.807], ["O", 0.6618, 0.1025, 0.1109], ["Ca", 0.0733, 0.9004, 0.9677], ["O", 0.8123, 0.0863, 0.6425], ["Ca", 0.8511, 0.7241, 0.7934], ["Ca", 0.4271, 0.2688, 0.3502], ["Ca", 0.2927, 0.0886, 0.1651], ["Si", 0.8019, 0.5925, 0.0869], ["Si", 0.9706, 0.0511, 0.1431], ["Si", 0.9676, 0.5387, 0.6238], ["O", 0.916, 0.663, 0.1266], ["O", 0.9807, 0.3363, 0.8826], ["Ca", 0.4498, 0.8564, 0.9462], ["O", 0.1137, 0.7528, 0.0978], ["Ca", 0.9022, 0.2627, 0.6942], ["Ca", 0.8163, 0.4251, 0.8883], ["O", 0.5639, 0.011, 0.583], ["O", 0.6977, 0.6431, 0.1603], ["O", 0.512, 0.2932, 0.5233], ["O", 0.7953, 0.3362, 0.5411], ["Ca", 0.5651, 0.7188, 0.4856], ["O", 0.338, 0.0593, 0.4338], ["Si", 0.2652, 0.9327, 0.8137], ["O", 0.4814, 0.7269, 0.6617], ["Ca", 0.1527, 0.1656, 0.4507], ["O", 0.6298, 0.1126, 0.8371], ["Ca", 0.4125, 0.4507, 0.8234], ["Ca", 0.7068, 0.4745, 0.2989], ["O", 0.372, 0.4195, 0.6469], ["O", 0.3987, 0.9713, 0.804], ["O", 0.2632, 0.6411, 0.5316], ["O", 0.5734, 0.5648, 0.7959], ["Ca", 0.7904, 0.1834, 0.2548], ["Ca", 0.5614, 0.2781, 0.0836], ["O", 0.491, 0.1132, 0.2497], ["O", 0.1049, 0.027, 0.1219], ["O", 0.0834, 0.4786, 0.6584], ["O", 0.2644, 0.8225, 0.8974], ["O", 0.372, 0.4571, 0.0355], ["Ca", 0.3923, 0.1561, 0.8693], ["Si", 0.8917, 0.0053, 0.7208], ["O", 0.226, 0.891, 0.6891], ["O", 0.9066, 0.9581, 0.0632], ["O", 0.1392, 0.9606, 0.4262], ["O", 0.5969, 0.914, 0.2185], ["O", 0.9921, 0.7325, 0.9171], ["O", 0.9411, 0.4976, 0.4869], ["O", 0.3271, 0.8393, 0.462], ["Si", 0.2725, 0.9491, 0.3939], ["Si", 0.1974, 0.356, 0.2503], ["O", 0.2123, 0.224, 0.2836], ["Ca", 0.7915, 0.0805, 0.961], ["Ca", 0.4331, 0.8143, 0.2129], ["Ca", 0.0916, 0.8244, 0.561], ["O", 0.9271, 0.0298, 0.2724], ["O", 0.2506, 0.3163, 0.899], ["O", 0.9607, 0.9324, 0.6271], ["Si", 0.2955, 0.7068, 0.4176], ["O", 0.3879, 0.1926, 0.6863], ["O", 0.9718, 0.6761, 0.619], ["Ca", 0.4325, 0.5264, 0.2113], ["Ca", 0.0792, 0.1831, 0.9208], ["Ca", 0.59, 0.6336, 0.9822], ["Si", 0.5546, 0.0319, 0.1585], ["O", 0.2905, 0.2807, 0.5043], ["O", 0.8644, 0.5046, 0.7081], ["O", 0.7239, 0.1112, 0.4051], ["Si", 0.6424, 0.2485, 0.8511], ["O", 0.5208, 0.3018, 0.8857], ["O", 0.1979, 0.0349, 0.8746], ["O", 0.7789, 0.6094, 0.9528], ["O", 0.2838, 0.9216, 0.2608], ["O", 0.8187, 0.4604, 0.1111], ["O", 0.7049, 0.3119, 0.7464], ["O", 0.0732, 0.546, 0.0183], ["Ca", 0.6359, 0.9514, 0.7382], ["Ca", 0.2221, 0.4545, 0.5306], ["Ca", 0.3011, 0.7015, 0.7083], ["Ca", 0.6634, 0.1849, 0.5718], ["O", 0.555, 0.3872, 0.2356], ["O", 0.0015, 0.2749, 0.5018], ["O", 0.3715, 0.2303, 0.061], ["O", 0.0831, 0.4225, 0.2799], ["O", 0.8586, 0.3524, 0.328], ["O", 0.7234, 0.2719, 0.9606], ["O", 0.6994, 0.7038, 0.6658], ["Ca", 0.7791, 0.8238, 0.2434], ["Ca", 0.1218, 0.4615, 0.844], ["O", 0.3058, 0.4234, 0.2971], ["O", 0.594, 0.7784, 0.851], ["Ca", 0.683, 0.4696, 0.6203], ["Si", 0.2997, 0.3409, 0.0249], ["Ca", 0.5829, 0.9963, 0.401], ["Ca", 0.3871, 0.0156, 0.6139], ["Si", 0.9014, 0.3578, 0.4577], ["Si", 0.5855, 0.6915, 0.742], ["O", 0.6793, 0.5752, 0.4558], ["O", 0.4555, 0.9926, 0.0702]]}, "structure_after_r2scan": {"lattice_angstrom": [[11.296, -0.232, 0.242], [-0.232, 11.888, -0.234], [0.242, -0.234, 12.431]], "sites_fractional": [["Si", 0.3936, 0.3173, 0.5964], ["Ca", 0.0708, 0.8522, 0.2493], ["Ca", 0.8413, 0.9868, 0.4507], ["Ca", 0.0199, 0.5934, 0.3268], ["Ca", 0.9918, 0.3611, 0.1847], ["O", 0.2133, 0.3737, 0.1292], ["O", 0.9271, 0.7525, 0.3515], ["O", 0.4218, 0.6832, 0.3447], ["Ca", 0.2476, 0.661, 0.9993], ["Si", 0.9719, 0.6842, 0.0069], ["O", 0.2937, 0.5665, 0.8523], ["O", 0.1905, 0.6951, 0.303], ["Ca", 0.818, 0.7241, 0.5067], ["O", 0.8056, 0.9534, 0.7919], ["O", 0.4288, 0.7042, 0.0611], ["O", 0.6927, 0.8453, 0.4301], ["O", 0.9422, 0.1825, 0.1822], ["O", 0.994, 0.0897, 0.7396], ["O", 0.6611, 0.1092, 0.1087], ["Ca", 0.0842, 0.9079, 0.9758], ["O", 0.8126, 0.0859, 0.6196], ["Ca", 0.8623, 0.7687, 0.7604], ["Ca", 0.4547, 0.2699, 0.3561], ["Ca", 0.3002, 0.087, 0.1676], ["Si", 0.7743, 0.5745, 0.1263], ["Si", 0.9712, 0.0555, 0.1403], ["Si", 0.9793, 0.5513, 0.632], ["O", 0.8435, 0.6889, 0.0789], ["O", 0.989, 0.3209, 0.8383], ["Ca", 0.4535, 0.8541, 0.9472], ["O", 0.0759, 0.7428, 0.0816], ["Ca", 0.914, 0.2576, 0.6812], ["Ca", 0.8394, 0.4306, 0.8832], ["O", 0.544, 0.0256, 0.5822], ["O", 0.6723, 0.6197, 0.2131], ["O", 0.5246, 0.3206, 0.5354], ["O", 0.8029, 0.3353, 0.5418], ["Ca", 0.5532, 0.7103, 0.4924], ["O", 0.3309, 0.0484, 0.4458], ["Si", 0.2725, 0.9271, 0.8119], ["O", 0.4701, 0.7146, 0.6666], ["Ca", 0.1583, 0.1634, 0.4362], ["O", 0.6132, 0.1133, 0.8316], ["Ca", 0.4108, 0.4228, 0.809], ["Ca", 0.7256, 0.4749, 0.3377], ["O", 0.3538, 0.443, 0.638], ["O", 0.4135, 0.9667, 0.7991], ["O", 0.246, 0.6233, 0.4973], ["O", 0.5783, 0.5548, 0.7731], ["Ca", 0.7517, 0.2012, 0.2636], ["Ca", 0.5882, 0.3055, 0.0713], ["O", 0.4908, 0.1051, 0.2602], ["O", 0.1099, 0.0174, 0.1389], ["O", 0.1052, 0.5104, 0.6701], ["O", 0.2585, 0.8268, 0.8991], ["O", 0.4221, 0.4485, 0.0473], ["Ca", 0.4025, 0.1548, 0.8758], ["Si", 0.8883, 0.0084, 0.6945], ["O", 0.2237, 0.8962, 0.694], ["O", 0.9479, 0.0481, 0.0088], ["O", 0.1161, 0.9627, 0.4201], ["O", 0.6019, 0.9172, 0.2195], ["O", 0.9614, 0.7672, 0.9083], ["O", 0.9662, 0.4967, 0.502], ["O", 0.2915, 0.8286, 0.4545], ["Si", 0.2578, 0.9437, 0.3934], ["Si", 0.2353, 0.3638, 0.2616], ["O", 0.2392, 0.2305, 0.2838], ["Ca", 0.7655, 0.0683, 0.9508], ["Ca", 0.4293, 0.8123, 0.2054], ["Ca", 0.1019, 0.8331, 0.5658], ["O", 0.8989, 0.9627, 0.2152], ["O", 0.26, 0.3262, 0.9208], ["O", 0.9242, 0.9017, 0.6129], ["Si", 0.2863, 0.6969, 0.3956], ["O", 0.3882, 0.2343, 0.6996], ["O", 0.9803, 0.6858, 0.6175], ["Ca", 0.4796, 0.5352, 0.2153], ["Ca", 0.0705, 0.1684, 0.8879], ["Ca", 0.5512, 0.5933, 0.9605], ["Si", 0.557, 0.0309, 0.1644], ["O", 0.2977, 0.2753, 0.5077], ["O", 0.8687, 0.5134, 0.7104], ["O", 0.7146, 0.1099, 0.4058], ["Si", 0.6522, 0.2468, 0.8439], ["O", 0.5349, 0.3112, 0.8881], ["O", 0.2124, 0.0369, 0.8739], ["O", 0.7112, 0.5035, 0.0282], ["O", 0.2819, 0.923, 0.2663], ["O", 0.8712, 0.5096, 0.1922], ["O", 0.7144, 0.3035, 0.7393], ["O", 0.0014, 0.5563, 0.9663], ["Ca", 0.6117, 0.9492, 0.7212], ["Ca", 0.1914, 0.4375, 0.5087], ["Ca", 0.2914, 0.6276, 0.6838], ["Ca", 0.6609, 0.1873, 0.5714], ["O", 0.6076, 0.3536, 0.2495], ["O", 0.026, 0.2861, 0.507], ["O", 0.3828, 0.2281, 0.0616], ["O", 0.1211, 0.4235, 0.317], ["O", 0.8824, 0.3543, 0.3443], ["O", 0.7452, 0.2602, 0.942], ["O", 0.6969, 0.7314, 0.6673], ["Ca", 0.766, 0.81, 0.2529], ["Ca", 0.1253, 0.4558, 0.8455], ["O", 0.3552, 0.4238, 0.3029], ["O", 0.5876, 0.7594, 0.8544], ["Ca", 0.6828, 0.4629, 0.6261], ["Si", 0.3219, 0.3452, 0.0366], ["Ca", 0.561, 0.9906, 0.405], ["Ca", 0.3633, 0.0499, 0.624], ["Si", 0.9191, 0.3604, 0.468], ["Si", 0.5809, 0.6878, 0.7393], ["O", 0.6839, 0.5779, 0.482], ["O", 0.456, 0.9826, 0.0809]]}, "run_times": ["r²SCAN and HSE06 on the channel's crystal in our DFT code (4 atoms): 11 s on 16 vCPUs (Intel Xeon).", "melt and quench of the insulator on the channel with PET-MAD, 10 runs (292 atoms): 948 to 1,615 s each on 16 vCPUs (AMD EPYC, Intel Xeon).", "r²SCAN relaxation of the stack in our DFT code, 10 runs (382 atoms): 313 to 1,161 s each on 16 vCPUs (Intel Xeon).", "melt, quench and vibrations of the glass with PET-MAD, on its energy's gradient, 6 runs (115 atoms): 4,352 to 6,070 s each on 4 vCPUs (AMD EPYC).", "r²SCAN relaxation of the glass in our DFT code, 6 runs (115 atoms): 104 to 885 s each on 16 vCPUs (AMD EPYC, Intel Xeon).", "levels of the glass in our DFT code, once with HSE06 and twice with dielectric-dependent PBE0, 6 runs (115 atoms): 193 to 770 s each on 16 vCPUs (AMD EPYC, Intel Xeon)."]}